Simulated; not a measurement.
{"formula": "ZnBeS2", "space_group": "Pna2_1", "property": "Pockels effect", "method": {"name": "r²SCAN perturbation theory for χ⁽²⁾, the Raman tensors, the Born charges and the vibrations at Γ, in a clamped cell at 0 K and at low optical frequency", "program": "The DFT code, with our own scripts for combining those by Veithen, Gonze and Ghosez's formula", "known_error": "In our tests on ten bulk crystals with gaps over 1.5 eV in r²SCAN, a main entry was typically 16% from the measured one and 0.6 to 1.3 times it, but three or four times off against films of AlN and GaN, and other entries were rougher."}, "notes": ["r is in Voigt's notation, with x, y and z along a, b and c. Symmetry gives the entries that aren't listed, and all change sign in the inverted crystal.", "Each largest value is over all polarisations of the light and directions of the field. The field's sense, which isn't given, is the one that makes r positive, and its parts' signs follow that.", "A field E changes the refractive index n by −n³rE/2.", "The remaining notes are on the crystal's structure and ground state.", "The gap in r²SCAN is typically 20 to 30% too narrow, by our tests."], "structure": {"cell": {"a": 6.238, "b": 7.251, "c": 5.95}, "sites": [["Zn", "4a", 0.0877, 0.1239, 0], ["Be", "4a", 0.077, 0.6255, 0.0015], ["S", "4a", 0.0669, 0.6096, 0.6447], ["S", "4a", 0.0988, 0.1404, 0.6093]], "relaxed_in": "r²SCAN", "starting_structure": "a calculated one from the Alexandria database"}, "values": {"largest_r_pm_per_V": 0.87, "largest_n3r_pm_per_V": 10.6, "largest_n3r_over_the_permittivity_along_the_field_pm_per_V": 1.28, "of_the_largest_r": {"light_polarised": "along c", "field": "along c", "electrons_part_pm_per_V": 1.12, "ions_part_pm_per_V": -0.25, "clamped_permittivity_along_the_field": 8.27, "vibrations_that_give_most": [{"frequency_cm-1": 526, "part_pm_per_V": -0.27, "kinetic_energy": "87% on Be and 13% on S"}, {"frequency_cm-1": 186, "part_pm_per_V": 0.15, "kinetic_energy": "64% on S, 19% on Zn and 17% on Be"}, {"frequency_cm-1": 331, "part_pm_per_V": -0.15, "kinetic_energy": "87% on S and 10% on Zn"}]}, "r_pm_per_V": {"r33": 0.87, "r23": -0.5, "r42": -0.44, "r51": -0.39, "r13": -0.29}, "electrons_parts_pm_per_V": {"r33": 1.12, "r23": -0.46, "r42": -0.46, "r51": -0.37, "r13": -0.38}, "ions_parts_pm_per_V": {"r33": -0.25, "r23": -0.04, "r42": 0.01, "r51": -0.02, "r13": 0.09}, "refractive_indices_for_light_polarised": {"along a": 2.267, "along b": 2.286, "along c": 2.301}}, "ground_state": {"method": "r²SCAN", "program": "dft", "energy_above_hull_meV_per_atom": 14, "magnetic_order": "none"}, "notes_on_the_results": {"notes": ["The electrons' response keeps r²SCAN's own gap, which is about 4.0 eV on its k-mesh, though a mesh can miss the band edges. The cell is clamped, as above its acoustic resonances, so the part that a piezoelectric strain adds is left out.", "The product n³r is largest for about the same light and field as r.", "The ratio of n³r to the clamped permittivity along the field is largest for about the same light and field as r."]}, "run_times": {"this_property": ["r²SCAN DFPT Raman tensors and χ⁽²⁾ with their ground state (16 atoms, 3×3×3 k-mesh, 180-point k-mesh for the density and further k-points of its own for the field's response): 2.0 min on 16 vCPUs (AMD EPYC).", "r²SCAN DFPT Γ-point phonons, permittivity and Born charges with their ground state (16 atoms, 36 k-points, further k-points of its own for the field's response): 41 s on 16 vCPUs (AMD EPYC).", "Together these used 44 vCPU-minutes."]}}